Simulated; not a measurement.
{"formula": "LaNbPO", "space_group": "P4/nmm", "property": "electric field gradients and quadrupole couplings", "method": {"name": "r²SCAN", "program": "dft", "known_error": "In our tests on 74 crystals, 83 quadrupole couplings of various elements lay typically 10% from the measured ones, and within 25% four times in five, though small ones can be far off."}, "notes": ["The gradients are for atoms at rest. Vzz is the tensor's principal value of largest size. A coupling is the size of eQVzz/h, for the isotope's tabulated quadrupole moment Q (Stone, IAEA, INDC(NDS)-0833, 2021)."], "caution": "Some of these results are doubtful; see the notes after them.", "values": {"sites": {"La": {"Vzz_1e21_V_per_m2": 1.61, "asymmetry": 0.0, "isotope": "139La", "quadrupole_coupling_size_MHz": 8.02, "highest_NQR_line_MHz": 1.72}, "Nb": {"Vzz_1e21_V_per_m2": 6.41, "asymmetry": 0.0, "Vzz_axis": "along c", "isotope": "93Nb", "quadrupole_coupling_size_MHz": 49.6, "highest_NQR_line_MHz": 8.27}, "P": {"Vzz_1e21_V_per_m2": -0.62, "asymmetry": 0.0}, "O": {"Vzz_1e21_V_per_m2": 1.08, "asymmetry": 0.0, "isotope": "17O", "quadrupole_coupling_size_MHz": 0.67, "highest_NQR_line_MHz": 0.201}}}, "structure": {"origin_choice": 2, "cell": {"a": 4.046, "c": 9.265}, "sites": [["La", "2c", 0.25, 0.25, 0.367], ["Nb", "2a", 0.75, 0.25, 0], ["P", "2c", 0.25, 0.25, 0.8289], ["O", "2b", 0.75, 0.25, 0.5]], "relaxed_in": "r²SCAN", "starting_structure": "a calculated one from the Open Quantum Materials Database"}, "ground_state": {"method": "r²SCAN", "program": "dft", "energy_above_hull_meV_per_atom": 65, "magnetic_order": "none"}, "notes_on_the_results": {"notes": ["At Nb, a coarser mesh of k-points changes the gradient by 5%.", "By Löwdin's projections, Nb's d orbitals hold 4.34 electrons, and dxy + dx²−y² − (dxz + dyz)/2 − dz² is +0.21, with z along the axis of Vzz. These counts move charge from anions to cations, so they compare only between sites with like neighbours, and to about 0.03 electron. A positive imbalance makes Vzz more positive, but uneven p orbitals, which aren't counted, often outweigh it.", "At La, P and O, a coarser mesh of k-points may change the gradient by up to a quarter, or by 0.04 × 10²¹ V/m² where it is small."]}, "run_times": {"this_property": ["r²SCAN single point with electric field gradients (8 atoms, 2,700 k-points): 12 s on 16 vCPUs (AMD EPYC).", "r²SCAN single point with electric field gradients (8 atoms, 1,210 k-points): 24 s on 4 vCPUs (AMD EPYC).", "r²SCAN single point (8 atoms, 576 k-points): 18 s on 4 vCPUs (AMD EPYC).", "Together these used 6.0 vCPU-minutes."]}}